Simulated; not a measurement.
{"formula": "C10H6CaN4O4", "space_group": "I4_1/amd", "property": "one free layer's structure and bands, and the energy to peel it off the crystal", "method": {"name": "r²SCAN+rVV10, with HSE06 for the gap that is marked so", "program": "dft", "known_error": "In our tests its exfoliation energies lay within the wide scatter of measurements for three crystals and 35% under the one measurement for a fourth, the gaps of 11 monolayers were on average a fifth narrower than tunnelling spectra give on a substrate (which itself narrows them), and the ionisation energies of three dichalcogenides were within 0.15 eV of the usual values on a substrate, so that with the narrow gaps their affinities came out 0.4 to 0.6 eV too large, while wide-gap BN's ionisation energy was 1.5 eV too small. Those tests were all without HSE06."}, "notes": ["The layer's values leave out spin–orbit coupling.", "The shortest contact between the crystal's layers is O–H.", "The layer was relaxed with about 14 Å of vacuum between its images, keeping its symmetry, and wasn't tested for distortions or unstable vibrations. Its cell is converged to about 0.3% by its stress, with any steps made between relaxations in fixed cells.", "The space group and the ground state are the bulk crystal's, as are the sizes of the errors in the later notes, though their warnings about the method hold for the layer too.", "The remaining notes are on the crystal's structure and ground state.", "The gap in r²SCAN+rVV10 is typically 20 to 30% too narrow, by our tests."], "caution": "Some of these results are doubtful; see the notes after them.", "values": {"exfoliation_energy_meV_per_Å2": 29.4, "exfoliation_energy_meV_per_atom": 50, "layer_band_gap_eV": 3.21, "layer_gap_is_direct": true, "layer_valence_top_at": "M", "layer_conduction_bottom_at": "M", "layer_band_gap_hse06_eV": 4.47, "layer_ionisation_energy_eV": 5.17, "layer_electron_affinity_eV": 1.96, "layer_magnetic_order": "none", "layer_thickness_between_outermost_nuclei_Å": 9.37, "layer_strain_when_freed_percent": -0.4, "layer_spacing_in_the_crystal_Å": 6.35, "shortest_contact_between_layers_Å": 2.4}, "structure": {"free_layer": {"layer_group_in_its_standard_setting": "p-4m2", "cell": {"a": 6.471, "b": 6.471, "gamma": 90.0}, "columns": ["element", "x", "y", "height_Å"], "atoms": [["Ca", 0.0, 0.0, 0.0], ["C", 0.5, 0.0, -3.603], ["C", 0.318, 0.0, -2.874], ["C", 0.682, 0.0, -2.874], ["C", 0.5, 0.0, -0.932], ["C", 0.0, 0.5, -0.599], ["C", 0.5, 0.0, 0.599], ["C", 0.0, 0.5, 0.932], ["C", 0.0, 0.318, 2.874], ["C", 0.0, 0.682, 2.874], ["C", 0.0, 0.5, 3.603], ["O", 0.0, 0.3261, -1.145], ["O", 0.0, 0.6739, -1.145], ["O", 0.3261, 0.0, 1.145], ["O", 0.6739, 0.0, 1.145], ["N", 0.3172, 0.0, -1.545], ["N", 0.6828, 0.0, -1.545], ["N", 0.0, 0.3172, 1.545], ["N", 0.0, 0.6828, 1.545], ["H", 0.5, 0.0, -4.684], ["H", 0.1685, 0.0, -3.362], ["H", 0.8315, 0.0, -3.362], ["H", 0.0, 0.1685, 3.362], ["H", 0.0, 0.8315, 3.362], ["H", 0.0, 0.5, 4.684]], "relaxed_in": "r²SCAN+rVV10"}, "bulk_crystal": {"origin_choice": 2, "cell": {"a": 6.495, "c": 25.402}, "sites": [["Ca", "4a", 0, 0.75, 0.125], ["C", "8e", 0, 0.25, 0.1081], ["C", "8e", 0, 0.25, 0.168], ["C", "8e", 0, 0.25, 0.2727], ["C", "16h", 0, 0.0676, 0.2444], ["O", "16h", 0, 0.0782, 0.0857], ["N", "16h", 0, 0.0668, 0.1917], ["H", "8e", 0, 0.25, 0.3153], ["H", "16h", 0, 0.0802, 0.7358]], "relaxed_in": "r²SCAN+rVV10", "starting_structure": "a measured one from the Crystallography Open Database"}}, "ground_state": {"method": "r²SCAN+rVV10", "program": "dft", "energy_above_hull_meV_per_atom": 218, "magnetic_order": "none"}, "notes_on_the_results": {"notes": ["The crystal's layers may have a better stacking, from which peeling would take more, but the search for it didn't settle.", "Where the edges lie is less sure than the gap, since other valleys may come close.", "In HSE06, by the DFT code, at the same positions and without spin–orbit coupling, the layer's gap is 4.47 eV, direct or nearly so. The crystal's gap in HSE06 is 4.62 eV."]}, "run_times": {"this_property": ["r²SCAN+rVV10 single point, 10 runs (50 atoms, 48 k-points): 12 to 23 s each on 16 vCPUs, summing to 2.8 min.", "r²SCAN+rVV10 single point, 2 runs (25 atoms, 16 k-points, cell with vacuum): 19 to 21 s each on 4 vCPUs (AMD EPYC).", "r²SCAN+rVV10 relaxation in a fixed cell, 3 runs (25 atoms, 16 k-points, cell with vacuum): from 14 s to 23 s (both of those: 7 steps) on 16 vCPUs (AMD EPYC), summing to 54 s.", "r²SCAN+rVV10 single point with band energies, 2 runs (25 atoms, 16 k-points, cell with vacuum): 11 s (bands at 6 k-points) and 14 s (bands at 26 k-points) on 16 vCPUs (AMD EPYC).", "HSE06 single point with band energies (25 atoms, 9 k-points, bands at 1 k-point, cell with vacuum): 18 s on 32 vCPUs (AMD EPYC).", "HSE06 single point with band energies (50 atoms, 9 k-points, bands at 2 k-points): 18 s on 16 vCPUs (AMD EPYC).", "Together these used 83 vCPU-minutes."]}}